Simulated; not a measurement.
{"reaction": "[B(NEt2)3]2 → 2 B(NEt2)3", "what": "Splitting the dimer of tris(diethylamino)borane, in the gas", "ligands": {"NEt2": "diethylamido"}, "about": "Each species is calculated as one uncharged molecule in vacuum, in its lowest form found, whatever its form in a real solid, liquid or vapour. Molecules are chosen to fill series, and some have never been made.", "series": ["Splitting the dimer of M(NEt2)3, in the gas", "Splitting the dimer of BZ3, in the gas"], "method": {"program": "The DFT code, in Gaussian basis sets, with all electrons and scalar relativity (X2C).", "structures": "Shapes, conformers and spins were searched with the learned potential OrbMol-v2. The lowest few of each spin were then relaxed in PBE0-D3(BJ), which also gave the harmonic vibrations. That used x2c-TZVPPall on C and H, and the energies' basis on other atoms.", "energies": "Single points on those structures, each with a search for lower electronic states, in x2c-TZVPPall (quadruple zeta from K on) with added diffuse functions, and with no counterpoise correction. Open shells are unrestricted, and so is a singlet where that lowers it. Each species has the spin that is lowest in ωB97M-V, which is the main method. ωB97M(2) is a double hybrid.", "thermal_terms": "An ideal gas at 1 bar, of rigid rotors with PBE0-D3(BJ)'s unscaled harmonic vibrations. The entropy of modes under about 100 cm⁻¹ is damped by Grimme's formula. Only one conformer counts, so entropies and free energies of floppy molecules are rough. All the methods share these terms, and the spin–orbit shift.", "charges_and_bond_orders": "Intrinsic charges and spin populations come from the DFT code's own form of intrinsic atomic orbitals, and bond orders are Wiberg–Mayer indices in similar orbitals.", "spin_orbit_coupling": "Only degenerate radicals' first-order lowering is counted, from their PBE0 orbitals, or for a free atom from the DFT code's built-in PBE atom."}, "check_against_measurements": "This reaction counts as unchecked, as the check had too few cases like it. On 20 measured enthalpies of splitting dimers (halides of Li, Na, K, Al, Ga, In, Sn and Fe, and Al2Me6), ωB97M-V is off by a mean of 5 kJ/mol (3.1%), and passes the marks that were set beforehand.", "check_of_the_search": "Of 139 random reactions that were searched again, with 2.5 times the effort and other random starts, 0 of 263 species and 2 of 32 saddles came out over 4 kJ/mol lower. The largest fall in a barrier was 41 kJ/mol (13%). The reaction enthalpies moved by a mean of 0.1 kJ/mol (0.04%). That leaves out 1 whose repeat hadn't ended.", "products_less_reactants": {"enthalpy_at_298_K_kJ_per_mol": {"ωB97M-V": 35.7, "PBE0-D3(BJ)": 29.3, "r²SCAN-D4": 26.9, "ωB97M(2)": 28.1}, "agreement": "The 4 values agree on its sign. They span 9 kJ/mol, or 25% of ωB97M-V's.", "its_parts_kJ_per_mol": {"ωB97M-V electronic energy": 41.9, "spin–orbit shift": 0.0, "PBE0-D3(BJ) zero-point energy": -5.2, "heating to 298 K": -1.0}, "PBE0-D3(BJ)_entropy_at_298_K_J_per_mol_K": 189, "ωB97M-V_Gibbs_energy_at_1_bar_kJ_per_mol": {"298 K": -21, "500 K": -60, "700 K": -99}, "D3(BJ)_dispersion's_part_of_PBE0's_value_kJ_per_mol": 47.3}, "ceilings_on_the_rate": {"method": "A rough ceiling, as no path was searched: the equilibrium constant, times the rate at which the two products would rejoin if every collision of hard spheres 5 Å across did so, and at most kT/h. A barrier to rejoining, a change of spin or the need to line up makes the real rate lower, perhaps by powers of ten. It's the forward rate alone, in the high-pressure limit, so a small molecule at a reactor's pressure can be far slower, and a surface far faster. The rates aren't checked against measurements, and an error of 10 kJ/mol changes one 8-fold at 300 °C. The methods share their entropies, whose error can be tenfold too, and isn't in the spread.", "200 °C": "In every method it's at the cap that kT/h sets, 10^13.0 per s, so the energies don't limit it.", "300 °C": "In every method it's at the cap that kT/h sets, 10^13.1 per s, so the energies don't limit it.", "400 °C": "In every method it's at the cap that kT/h sets, 10^13.1 per s, so the energies don't limit it."}, "species": [{"species": "[B(NEt2)3]2", "name": "tris(diethylamino)borane dimer", "formula": "C24H60B2N6", "spin": "singlet", "starts_relaxed": {"by the learned potential": 116, "by DFT, until clearly higher": 3}, "in_PBE0-D3(BJ)": {"bonds_to_the_centre": [{"ligand": "NEt2", "count": 6, "distances_Å": {"B–N": 1.44}, "bond_order": 1.12, "relaxed_force_constant_N_per_m": 513, "ligand's_intrinsic_charge_e": -0.12}], "angles_degrees": {"N–B–N": [120]}, "distance_between_the_centres_Å": 5.595, "bond_order_between_the_centres": 0.0, "centre's_charge_e": {"intrinsic": 0.34, "Bader": 2.24}, "dipole_moment_D": 0.22, "highest_filled_level_eV": -5.72, "orbital_gap_eV": 5.43, "zero_point_energy_kJ_per_mol": 2238.0, "entropy_at_298_K_J_per_mol_K": 1014, "strongest_harmonic_infrared_bands_[cm⁻¹,km/mol]": [[1304, 433], [1466, 734], [1475, 607], [3124, 460], [3133, 337]], "atoms_Å": "B 0.000 0.000 0.000; C -1.316 -2.911 -1.602; C -1.195 -2.201 -0.263; N -1.167 -0.758 -0.371; C -2.323 -0.145 -0.986; C -3.635 -0.477 -0.293; H -0.504 -2.615 -2.270; H -1.267 -3.993 -1.463; H -2.261 -2.688 -2.102; H -0.268 -2.512 0.215; H -2.009 -2.535 0.395; H -2.412 -0.418 -2.048; H -2.170 0.934 -0.963; H -3.871 -1.541 -0.349; H -3.606 -0.191 0.760; H -4.456 0.063 -0.770; C 1.507 1.327 -2.962; C 0.200 1.225 -2.191; N 0.374 1.165 -0.756; C 1.049 2.295 -0.153; C 0.369 3.628 -0.411; H 1.315 1.299 -4.036; H 2.039 2.256 -2.748; H 2.168 0.495 -2.710; H -0.317 0.316 -2.497; H -0.451 2.062 -2.479; H 2.095 2.363 -0.485; H 1.084 2.116 0.923; H 0.896 4.423 0.118; H 0.366 3.890 -1.471; H -0.665 3.616 -0.062; C 2.970 -1.603 1.206; C 2.231 -0.275 1.140; N 0.791 -0.412 1.130; C 0.209 -1.074 2.277; C 0.531 -0.400 3.601; H 2.775 -2.137 2.138; H 4.048 -1.439 1.143; H 2.673 -2.250 0.378; H 2.518 0.240 0.224; H 2.565 0.362 1.970; H -0.871 -1.081 2.132; H 0.517 -2.127 2.336; H 1.594 -0.455 3.843; H 0.245 0.653 3.578; H -0.016 -0.885 4.413; B -2.732 4.669 1.428; C -0.289 7.259 0.639; C -0.983 6.475 1.742; N -2.321 6.050 1.401; C -3.246 7.102 1.038; C -3.487 8.110 2.150; H -0.284 6.691 -0.294; H 0.747 7.465 0.919; H -0.772 8.219 0.449; H -0.402 5.578 1.951; H -0.968 7.075 2.664; H -2.912 7.635 0.138; H -4.193 6.628 0.779; H -2.580 8.660 2.409; H -3.846 7.610 3.052; H -4.237 8.842 1.842; C -2.750 1.438 3.184; C -2.058 2.349 2.182; N -2.221 3.768 2.426; C -1.821 4.219 3.742; C -0.394 3.871 4.138; H -2.615 0.395 2.891; H -3.821 1.639 3.240; H -2.338 1.548 4.188; H -0.991 2.091 2.164; H -2.422 2.139 1.178; H -1.962 5.299 3.778; H -2.498 3.804 4.501; H -0.154 4.320 5.104; H 0.328 4.236 3.405; H -0.250 2.794 4.236; C -3.415 3.652 -1.979; C -3.642 4.721 -0.921; N -3.663 4.205 0.430; C -4.690 3.230 0.720; C -6.104 3.737 0.481; H -4.223 2.918 -2.002; H -3.357 4.108 -2.969; H -2.481 3.119 -1.793; H -2.834 5.451 -0.977; H -4.565 5.266 -1.158; H -4.591 2.956 1.769; H -4.542 2.306 0.145; H -6.291 3.955 -0.572; H -6.289 4.649 1.053; H -6.830 2.984 0.793"}}, {"species": "B(NEt2)3", "name": "tris(diethylamino)borane", "formula": "C12H30BN3", "spin": "singlet", "starts_relaxed": {"by the learned potential": 60, "by DFT, until clearly higher": 2}, "in_PBE0-D3(BJ)": {"bonds_to_the_centre": [{"ligand": "NEt2", "count": 3, "distances_Å": {"B–N": 1.439}, "bond_order": 1.12, "relaxed_force_constant_N_per_m": 517, "ligand's_intrinsic_charge_e": -0.11}], "angles_degrees": {"N–B–N": [120]}, "centre's_charge_e": {"intrinsic": 0.34, "Bader": 2.24}, "dipole_moment_D": 0.0, "highest_filled_level_eV": -5.81, "orbital_gap_eV": 5.52, "zero_point_energy_kJ_per_mol": 1116.4, "entropy_at_298_K_J_per_mol_K": 601, "strongest_harmonic_infrared_bands_[cm⁻¹,km/mol]": [[1304, 392], [1468, 497], [1477, 242], [2995, 321], [3125, 365]], "atoms_Å": "B 0.000 0.000 0.000; C 0.049 2.443 -2.648; C 0.606 1.105 -2.185; N -0.311 0.349 -1.361; C -1.559 -0.036 -1.983; C -1.384 -0.946 -3.189; H 0.808 2.995 -3.205; H -0.257 3.049 -1.793; H -0.815 2.324 -3.304; H 0.924 0.528 -3.064; H 1.504 1.283 -1.594; H -2.146 0.843 -2.281; H -2.150 -0.559 -1.231; H -0.856 -0.449 -4.006; H -2.358 -1.258 -3.572; H -0.820 -1.841 -2.918; C 2.771 -2.304 -0.012; C 2.270 -0.964 -0.529; N 1.357 -0.298 0.374; C 1.886 0.052 1.674; C 3.052 1.027 1.616; H 3.398 -2.788 -0.764; H 3.370 -2.198 0.894; H 1.932 -2.967 0.213; H 1.741 -1.124 -1.468; H 3.134 -0.328 -0.766; H 1.076 0.505 2.244; H 2.196 -0.841 2.234; H 3.922 0.599 1.114; H 3.362 1.306 2.625; H 2.767 1.936 1.082; C -2.213 -1.969 2.051; C -1.030 -1.013 2.068; N -1.046 -0.052 0.987; C -2.173 0.854 0.954; C -2.274 1.747 2.181; H -2.110 -2.711 2.846; H -2.268 -2.496 1.096; H -3.162 -1.453 2.208; H -0.988 -0.515 3.046; H -0.110 -1.590 1.978; H -2.062 1.482 0.070; H -3.120 0.311 0.829; H -2.457 1.174 3.093; H -1.353 2.316 2.320; H -3.100 2.453 2.068"}}], "notes_on_the_results": {"remarks": ["The lowest dimer found is a loose pair, with no bonded bridge."]}, "run_times": ["search over shapes, conformers and spins, with the learned potential OrbMol-v2, 2 runs (46 to 92 atoms): 491 to 3,290 s each on 4 vCPUs (AMD EPYC).", "PBE0-D3(BJ) relaxations and vibrations, in the DFT code (92 atoms): 96 s on one H200.", "single points in four functionals, with PBE0's charges and bond orders, in the DFT code (92 atoms): 72 s on one H200.", "PBE0-D3(BJ) relaxations and vibrations, in the DFT code (46 atoms): 507 s on 16 vCPUs (Intel Xeon).", "single points in four functionals, with PBE0's charges and bond orders, in the DFT code (46 atoms): 375 s on 16 vCPUs (AMD EPYC)."]}